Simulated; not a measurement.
{"formula": "Y2RhSnSi", "space_group": "C2/m", "property": "orbital make-up of the electronic states", "method": {"name": "r²SCAN, with Löwdin's projections of the states", "program": "our DFT code", "known_error": "In our tests on 61 crystals, our DFT code and VASP agreed within 0.05 eV on a centre and 1 point on a share nine times in ten, but another choice of orbitals often changes a share by 10 to 60% of itself, and typically moves a centre by 0.1 eV, or by 0.3 for an early metal's d and 0.7 for a metal's p."}, "notes": ["Our DFT code projects the states on free atoms' orbitals, made orthogonal by Löwdin's method, and our own script averages over energy, so counts and shares are approximate.", "A shell's centre is the mean energy of the middle 80% of its filled states, over all its element's atoms, and its marks are the means around their 10% and 90% points. Its count includes its share of the bonds, so a formally empty shell has one too.", "Energies are from the Fermi level, and states are counted down to −12 eV, or −17 for Y 4d, Sn 5s, Sn 5p and Si 3p. A shell may have gaps between its marks, so its centre is a mean and needn't be a level. Weight in a distant band can pull a mark far out, and the centre too.", "Densities of states are of both spins, and are converged to about 5%, except beside narrow peaks and in dips. Those at the Fermi level are averaged over about 0.1 eV, so beside a steep edge they take in its tail.", "The rest of the states lies in shells that aren't named, such as most elements' outer s, or in no orbital, as between the atoms. Most metals' empty p shells aren't projected on, so their neighbours' counts and shares take in part of that weight.", "The d shell of Y is wide enough to take in part of the neighbours' states, so its weight in the filled states and at the Fermi level can be too high.", "These states are calculated without spin–orbit coupling, which would split Sn 5p."], "values": {"filled_shells": {"Y 4d": {"electrons_per_atom": 2.1, "centre_eV": -2.27, "lower_mark_eV": -6.7, "upper_mark_eV": -0.3}, "Rh 4d": {"electrons_per_atom": 8.4, "centre_eV": -2.89, "lower_mark_eV": -4.6, "upper_mark_eV": -1.3}, "Sn 5s": {"electrons_per_atom": 1.3, "centre_eV": -7.77, "lower_mark_eV": -8.9, "upper_mark_eV": -5.1}, "Sn 5p": {"electrons_per_atom": 3.0, "centre_eV": -2.41, "lower_mark_eV": -4.6, "upper_mark_eV": -0.9}, "Si 3p": {"electrons_per_atom": 2.8, "centre_eV": -3.28, "lower_mark_eV": -5.3, "upper_mark_eV": -0.8}}, "states_at_the_fermi_level_per_eV_per_atom": 0.52, "mean_states_per_eV_per_atom_in_ranges_from_the_fermi_level": {"−1.5 to 0 eV": 0.59, "−0.3 to 0 eV": 0.51, "0 to 0.3 eV": 0.48, "0 to 1.5 eV": 0.52}, "shares_at_the_fermi_level_percent": {"Y 4d": 56, "Rh 4d": 18, "Si 3p": 11, "Sn 5p": 8, "Sn 5s": 1, "the rest": 7}, "states_at_the_fermi_level_per_eV_per_atom_of_its_element": {"Y 4d": 0.72, "Rh 4d": 0.47, "Sn 5s": 0.015, "Sn 5p": 0.2, "Si 3p": 0.29}}, "structure": {"cell": {"a": 10.904, "b": 4.283, "c": 10.617, "beta": 118.57}, "sites": [["Y", "4i", -0.0008, 0, 0.1585], ["Y", "4i", 0.1853, 0, 0.6214], ["Rh", "4i", 0.2663, 0, 0.1099], ["Sn", "4i", 0.4753, 0, 0.6278], ["Si", "4i", 0.3515, 0, 0.9321]], "relaxed_in": "r²SCAN", "starting_structure": "a calculated one from the Open Quantum Materials Database"}, "ground_state": {"method": "r²SCAN", "program": "our DFT code", "energy_above_hull_meV_per_atom": 45, "magnetic_order": "none"}, "notes_on_the_results": {"notes": ["Within 1.5 eV of the Fermi level the density of states, per eV and atom and averaged over about 0.1 eV, is highest (0.81) at −1.35 eV. Within 1.5 eV of the Fermi level it is lowest (0.38) at −0.70 eV."]}, "run_times": {"this_property": ["Our DFT code, r²SCAN single point with density of states (10 atoms, 9×9×9 k-mesh, 17×17×17 k-mesh for the density of states): 1.9 min on 16 vCPUs (AMD EPYC)."]}}